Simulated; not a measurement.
{"formula": "LiSrAlF6", "space_group": "P-31c", "property": "the elastic constants, and the bulk, shear and Young's moduli", "method": {"name": "small strains, starting from the crystal as relaxed in r²SCAN+D4", "program": "our DFT code", "run_in": "r²SCAN+D4", "as_run": ["Our DFT code strained the relaxed crystal, in r²SCAN+D4."], "in_general": "The cell is strained slightly along each independent direction, its atoms are relaxed, and the elastic constants are read from the stresses, in the ground state's own method and magnetic order. The moduli are Hill's means for a dense polycrystal at 0 K. They say how a perfect crystal gives at first, and nothing of when it yields or breaks. Our DFT code, VASP or ABINIT gives the forces and stresses, and our own scripts fit the constants to them. Outside our DFT code they also relax the atoms, and they correct VASP's stress for its cutoff."}, "notes": ["Our DFT code strained the relaxed crystal, in r²SCAN+D4."], "caution": "Some of these results are doubtful; see the notes after them.", "values": {"bulk_modulus_in_GPa": 67, "shear_modulus_in_GPa": 32, "Young's_modulus_in_GPa": 83}, "structure": {"cell": {"a": 5.047, "c": 10.269}, "sites": [["Li", "2c", "1/3", "2/3", 0.25], ["Sr", "2b", 0, 0, 0], ["Al", "2d", "2/3", "1/3", 0.25], ["F", "12i", 0.0284, 0.3861, 0.6489]], "relaxed_in": "r²SCAN+D4", "starting_structure": "a calculated one from the Materials Project"}, "notes_on_the_results": {"notes": ["Elastic constants in GPa (atoms relaxed under strains of about 1%, x along a and y in the plane of a and b): C₁₁ = 108, C₁₂ = 41.7, C₁₃ = 50.0, C₃₃ = 106, C₄₄ = 46.9, C₁₅ = 21.5.", "A polycrystal, by Hill's mean: bulk modulus 67.2 GPa, shear modulus 32.3 GPa, Young's modulus 83.5 GPa, Poisson's ratio 0.29. The crystal is so anisotropic that the mean is only a rough guide, since Reuss's and Voigt's bounds put the shear modulus between 27.2 and 37.4 GPa.", "A scan of these strained cells with the program dftd4 found no sharp step in D4."]}, "run_times": {"this_calculation": ["Our DFT code, r²SCAN+D4 relaxation in a fixed cell for the elastic constants, 5 runs (18 atoms, 108 k-points): from 8 s (2 steps) to 26 s (4 steps) on 16 vCPUs (Intel Xeon), summing to 89 s.", "dftd4, D4 dispersion coefficients under strain (18 atoms): 1 s on 4 vCPUs (AMD EPYC).", "Together these used 24 vCPU-minutes."]}}